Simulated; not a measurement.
{"title": "On bare amorphous HfO₂, one Hf atom takes 3 tfac", "sort": "removal by an acid", "process": "A model of a step in thermal atomic layer etching. Materials and reagents are varied systematically, so this pair needn't be a known or workable etch.", "surface": "bare amorphous HfO₂. The reacting atom is one of the top Hf atoms, chosen for its low coordination. It starts with 5 O as neighbours.", "notation": "Each energy is that of its equation's right side less the left, so it's negative where energy is released. What isn't in square brackets is a gas. tfac is trifluoroacetylacetonate.", "series": [{"series": "On oxides, a metal atom takes 3 tfac", "what_changes": "the surface", "here": "bare amorphous HfO₂"}, {"series": "On bare amorphous HfO₂, one Hf atom takes 3 of an anionic ligand", "what_changes": "the ligand", "here": "tfac"}, {"series": "On bare amorphous HfO₂, one Hf atom takes one tfac after another", "what_changes": "their number", "here": 3}], "method": {"slab": "The slab was cut from a glass that the learned potential PET-MAD-S 1.6 quenched from the melt, and that r²SCAN+rVV10 relaxed to zero stress. Its lower part is held, and carries three split water molecules. That potential placed the water, and annealed the slab, and r²SCAN+rVV10 then chose among several forms. For this record DFT relaxed all but the 49 held atoms of the slab's 93 (Hf₂₈H₆O₅₉), in a periodic cell of 11.05 by 10.82 Å at 92° (1.19 nm²) that is 30 Å high.", "dft": "Plane-wave PAW DFT in our DFT code, with a cutoff of 570 eV (around which the plane waves fade out), the Γ point alone, Gaussian smearing of 0.02 eV and a dipole correction. Each gas is one molecule in a box, at the same cutoff. Structures were converged on r²SCAN+rVV10's own forces, to 0.03 eV/Å unless a doubt says otherwise, by our optimiser, in which a learned potential only chooses the next point. Each energy is then a single point with a search for lower electronic states, magnetic ones included. The values in HSE06-D3(BJ), rev-vdW-DF2, RPBE and ωB97M-V are such single points on r²SCAN+rVV10's structures, and not those methods' own minima or saddles. RPBE has no dispersion term, so can put a state that dispersion binds, as it does a large adsorbed molecule, far too high.", "search": "Each changed surface was searched with the potential PET-MAD-S 1.6, learned from r²SCAN without spin, with D3(BJ) added, in 528 relaxations from random starts, short hot dynamics, ligands placed anew, hops of anions and hops of protons. Only forms in which every ligand is whole and bonded to the reacting atom, and no other metal atom has moved by over 1.6 Å, were counted. Those counts include a deeper search, from new starts and with more moves of anions, for the surface with 2 tfac on its Hf atom and 2 H on its O atoms and the surface with 3 tfac on its Hf atom and 3 H on its O atoms. More starts were then made from these states' forms and their relatives' (with other ligands, or more or fewer, on this slab or a like one), and most were first relaxed and ranked with a second learned potential. Such a start led DFT to the given form of [the surface with 3 tfac on its Hf atom and 3 H on its O atoms]. This record's counts and times leave out that ranking, and the starts that weren't kept. Molecules' shapes and spins were searched with the learned potential OrbMol-v2. DFT relaxed the lowest one or few of each, and its own lowest is given. A lower form may exist."}, "known_errors": ["This sort missed our check against whether acetylacetone etches oxide powders continuously, a little or not at all, which tests only an order. Over 9 cases, the energy of an atom's whole removal from one flat face in r²SCAN+rVV10 put 7 of 20 like pairs (35%) in the measured order, where the mark was 75% and chance gives 50%. So these energies alone don't tell which oxides an acid etches. No other acid was tested. Split afterwards, 4 of 6 pairs of one valence were right, but only 3 of the other 14. The likely reason is that these energies lack the entropy of the gas that is used up, and so favour a metal that takes more ligands.", "A search with twice the effort and another seed led DFT to a form of one of the changed surfaces over 0.1 eV lower in 11 of 46 repeated cases (by up to 1.33 eV). Those repeats were made without any deeper search. On halides, slabs with 1.5 to 2.1 times the atoms changed 12 cases' energies by 0.076 eV on average (2.1% of their mean size), and by at most 0.22. VASP, on the same structures and where it found the same total moments, changed 26 cases' energies by 0.035 eV on average (1.3% of their mean size), and by at most 0.18. A finer k-mesh changed 24 cases' energies by 0.007 eV on average (0.2% of their mean size), and by at most 0.08.", "With two or more ligands on the atom, one search alone can miss a far lower form. ", "Molecules and crystals passed our check of the changes between like cases, against measured or tabulated enthalpies, which include the vibrations that these energies lack. r²SCAN+rVV10's mean errors, with their shares of the enthalpies' mean size, were 0.17 eV (5%) for 19 sublimations of halides, 0.10 eV (9%) for 13 gaseous dimers and adducts, 0.31 eV (33%) for 9 gas reactions that each exchange two to four F for Cl (half of it from InF₃ alone) and 0.33 eV (35%) for 4 reactions that form gaseous acetylacetonates. In the first two groups its values mostly lie above the enthalpies. On r²SCAN+rVV10's structures the four shares were 4, 8, 50 and 52% in HSE06-D3(BJ); 11, 10, 39 and 46% in rev-vdW-DF2; 43, 42, 41 and 53% in RPBE; 4, 5, 35 and 24% in ωB97M-V.", "Energies are electronic ones, extrapolated to no smearing, with no zero-point, thermal or entropy terms and no spin–orbit coupling. They hold for this slab and coverage, and the slab's size wasn't varied for this case.", "These are differences between minima. No barrier was calculated, nor any decomposition of the ligands, and each gas is the one written molecule, though some would condense or form larger ones."], "doubts": ["This is one patch of 1.2 nm² of one glass, whose sites differ from each other and from other patches'.", "Some of these results are doubtful; see the notes after them."], "values": [{"quantity": "energy to take up the last ligand from its acid", "definition": "[the surface with 2 tfac on its Hf atom and 2 H on its O atoms] + Htfac → [the surface with 3 tfac on its Hf atom and 3 H on its O atoms]", "eV": {"r²SCAN+rVV10": -1.07, "HSE06-D3(BJ)": -1.06, "rev-vdW-DF2": -1.05, "RPBE": -0.59, "ωB97M-V": -1.04}, "agreement": "The 4 methods with dispersion agree on the sign, and span 0.03 eV, or 3% of r²SCAN+rVV10's value. RPBE, without dispersion, has the same sign as r²SCAN+rVV10."}], "notes": ["In the search for the surface with 2 tfac on its Hf atom and 2 H on its O atoms, the learned potential met a form 0.43 eV below its own lowest, in which a ligand was no longer bonded to the reacting atom, and which DFT didn't calculate. That form was passed over, so the state may be metastable.", "In the search for the surface with 3 tfac on its Hf atom and 3 H on its O atoms, the learned potential met a form 0.70 eV below the given one, in which a ligand was no longer bonded to the reacting atom, and which DFT didn't calculate. That form was passed over, so the state may be metastable.", "With 3 tfac, the Hf atom has moved 2.9 Å from its site, and is already partly removed."], "states": {"about": "All of these are r²SCAN+rVV10's, unless a key names another method. An atom's number is its place in the cell, and a bonded neighbour is any atom within about 1.3 times the sum of the covalent radii. A slab's gap and edges are those of the whole thin slab at its k-points, surface states and underside included, so they aren't the material's own. The dipole is the whole cell's, and is positive where its positive end is on top. Numbers differ from state to state. Positions are those of the reacting atom, its ligands and their bonded neighbours, or of the atoms around a vacancy, with the vacuum along +z.", "each": [{"state": "the starting surface", "formula": "Hf₂₈H₆O₅₉", "bonded_neighbours_Å": {"Hf84": "O68 2.01, O83 2.01, O54 2.02, O81 2.06, O78 2.22"}, "bonds_that_tie_it_to_the_surface_Å": {"Hf84": [2.01, 2.01, 2.02, 2.06, 2.22]}, "bader_charges_e": {"Hf84": 2.67}, "gap_eV": {"r²SCAN+rVV10": 4.29, "HSE06-D3(BJ)": 5.35}, "band_edges_from_the_vacuum_eV": {"r²SCAN+rVV10": {"highest_filled": -7.09, "lowest_empty": -2.8}, "HSE06-D3(BJ)": {"highest_filled": -7.79, "lowest_empty": -2.43}}, "dipole_e_Å": -0.37}, {"state": "the surface with 2 tfac on its Hf atom and 2 H on its O atoms", "formula": "Hf₂₈C₁₀H₁₆O₆₃F₆", "other_starts_relaxed_by_dft_lie_higher_by_eV": [0.13, 0.14, 0.32], "bonded_neighbours_Å": {"Hf84": "O81 2.07, O68 2.07, O83 2.14, O78 2.17, O103 2.19, O119 2.24, O54 2.30", "H108": "O82 0.96", "H109": "O72 0.97"}, "bonds_that_tie_it_to_the_surface_Å": {"Hf84": [2.07, 2.07, 2.14, 2.17, 2.3]}, "ligands'_bonds_to_metal_atoms_Å": ["tfac: O94–Hf71 2.15, O103–Hf84 2.19", "tfac: O110–Hf79 2.18, O119–Hf84 2.24"], "rise_from_its_starting_place_Å": 0.28, "bader_charges_e": {"Hf84": 2.77, "O94": -1.26, "O103": -1.25, "O110": -1.28, "O119": -1.25, "sum over the ligands": -1.55}, "gap_eV": {"r²SCAN+rVV10": 2.82, "HSE06-D3(BJ)": 3.69}, "dipole_e_Å": 0.35}, {"state": "the surface with 3 tfac on its Hf atom and 3 H on its O atoms", "formula": "Hf₂₈C₁₅H₂₁O₆₅F₉", "other_starts_relaxed_by_dft_lie_higher_by_eV": [0.07, 0.07, 0.18, 1.0, 1.03, 1.1, 1.13], "bonded_neighbours_Å": {"Hf84": "8 O at 2.07 to 2.43", "H94": "O68 0.97", "H95": "O82 0.96", "H96": "O83 0.97"}, "bonds_that_tie_it_to_the_surface_Å": {"Hf84": [2.07, 2.08]}, "ligands'_bonds_to_metal_atoms_Å": ["tfac: O97–Hf84 2.26, O106–Hf84 2.13", "tfac: O111–Hf84 2.16, O120–Hf84 2.20", "tfac: O125–Hf84 2.15, O134–Hf79 2.20, O134–Hf84 2.43"], "rise_from_its_starting_place_Å": 2.42, "bader_charges_e": {"Hf84": 2.79, "O97": -1.21, "O106": -1.25, "O111": -1.23, "O120": -1.25, "O125": -1.22, "O134": -1.29, "sum over the ligands": -2.19}, "gap_eV": {"r²SCAN+rVV10": 3.02, "HSE06-D3(BJ)": 3.99}, "band_edges_from_the_vacuum_eV": {"r²SCAN+rVV10": {"highest_filled": -6.82, "lowest_empty": -3.8}, "HSE06-D3(BJ)": {"highest_filled": -7.44, "lowest_empty": -3.45}}, "dipole_e_Å": -0.18}, {"state": "Htfac", "formula": "C₅H₅O₂F₃", "bonded_neighbours_Å": {"H1": "O11 1.02"}, "bader_charges_e": {"H1": 0.65, "O11": -1.19}}]}, "notes_on_the_results": {"doubts": ["In the surface with 2 tfac on its Hf atom and 2 H on its O atoms the ligands come within 2.5 Å of their periodic images, so its energy is that of a crowded layer.", "In the surface with 3 tfac on its Hf atom and 3 H on its O atoms the ligands come within 2.5 Å of their periodic images, so its energy is that of a crowded layer."]}, "run_times": ["r²SCAN+rVV10 relaxation in our DFT code, with the learned potential PET-MAD choosing the steps, 13 runs (93 to 138 atoms): 36 to 365 s each on 16 vCPUs (AMD EPYC, AMD EPYC 9755, Intel Xeon).", "r²SCAN+rVV10 single point in our DFT code, with a search for lower electronic states, 13 runs (93 to 138 atoms): 109 to 661 s each on 16 vCPUs (AMD EPYC, AMD EPYC 9755, Intel Xeon).", "search for low forms with the learned potential PET-MAD and D3(BJ), 7 runs (96 to 138 atoms): 1,976 to 3,112 s each on 16 vCPUs (AMD EPYC, Intel Xeon).", "search for low forms with the learned potential PET-MAD and D3(BJ) (93 atoms): 1,671 s on 32 vCPUs (AMD EPYC).", "rev-vdW-DF2 single point in our DFT code, with a search for lower electronic states, 3 runs (93 to 138 atoms): 45 to 145 s each on 16 vCPUs (AMD EPYC, AMD EPYC 9755).", "RPBE single point in our DFT code, with a search for lower electronic states, 3 runs (93 to 138 atoms): 38 to 224 s each on 16 vCPUs (AMD EPYC, AMD EPYC 9755, Intel Xeon).", "HSE06-D3(BJ) single point in our DFT code, with a search for lower electronic states (93 atoms): 17 s on one H200.", "ωB97M-V single point in our DFT code, with a search for lower electronic states (93 atoms): 49 s on one H200.", "HSE06-D3(BJ) single point in our DFT code, with a search for lower electronic states (123 atoms): 1,180 s on 16 vCPUs (AMD EPYC 9755).", "ωB97M-V single point in our DFT code, with a search for lower electronic states (123 atoms): 2,793 s on 16 vCPUs (Intel Xeon).", "HSE06-D3(BJ) single point in our DFT code, with a search for lower electronic states (138 atoms): 24 s on one H100.", "ωB97M-V single point in our DFT code, with a search for lower electronic states (138 atoms): 58 s on one H100.", "search for a molecule's low forms with the learned potential OrbMol-v2 (15 atoms): 101 s on 8 vCPUs (AMD EPYC).", "r²SCAN+rVV10 relaxation of a molecule in our DFT code, with the learned potential OrbMol-v2 choosing the steps (15 atoms): 47 s on 16 vCPUs (AMD EPYC).", "r²SCAN+rVV10 single point of a molecule in our DFT code, with a search for lower electronic states (15 atoms): 43 s on 16 vCPUs (AMD EPYC).", "rev-vdW-DF2 single point of a molecule in our DFT code, with a search for lower electronic states (15 atoms): 20 s on 16 vCPUs (AMD EPYC).", "RPBE single point of a molecule in our DFT code, with a search for lower electronic states (15 atoms): 10 s on 16 vCPUs (AMD EPYC).", "HSE06-D3(BJ) single point of a molecule in our DFT code, with a search for lower electronic states (15 atoms): 19 s on one H200.", "ωB97M-V single point of a molecule in our DFT code, with a search for lower electronic states (15 atoms): 22 s on one H200."]}